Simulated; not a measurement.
{"formula": "Ba2NH", "space_group": "R-3m", "property": "point defect", "of": {"defect": "K on Ba's site"}, "method": {"name": "r²SCAN supercell at one k-point, searched from several starting structures in PBEsol, relaxed in VASP, given its energies by single points in our DFT code, corrected for its size, and set against HSE06's band edges", "program": "VASP 6.6.1 for the supercells' structures, with our DFT code for their energies, our DFT code for the band edges and the permittivity, and pydefect 0.10.1 for the correction", "known_error": "Twenty-four acceptors' levels were 0.26 eV from measured ones on average, and mostly too deep; formation energies were 0.5 eV off for Schottky and Frenkel pairs, nearly all in halides, and a like calculation of neutral oxygen vacancies was 0.8 eV off. All those tests but the oxygen vacancies' had VASP's energies for the supercells, and not our DFT code's. The cells weren't relaxed again in our DFT code, which would usually change the energies only slightly."}, "notes": ["Charges from +3 to −1 were calculated, in a supercell of 48 atoms whose images lie 10.8 Å apart. There, at one mean-value k-point, away from Γ, VASP relaxed 20 defect structures with PBEsol, and then, with r²SCAN, the best at each charge that the defect held. A relaxation stops, often at its first step in the second functional, once it is predicted to gain under 4 meV more in the first or 8 meV in the second, and that gain is counted. One that runs out of steps may have up to 50 meV left. The size correction (after Kumagai and Oba) uses a static permittivity of 15 to 105 by axis.", "Each charge's spin was chosen at a k-point that splits degenerate levels, and in PBEsol unless another came close there, so a higher one may be the true one. Only the nearest neighbours are listed, so longer bonds may be left out.", "The remaining notes are on the crystal's structure and ground state.", "A real form can lie above another if it is made at high pressure or temperature. DFT can also misrank two forms, as r²SCAN puts rutile above anatase, and hcp Co above bcc.", "The gap in r²SCAN is typically 20 to 30% too narrow, by our tests."], "caution": "Some of these results are doubtful; see the notes after them.", "structure": {"cell": {"a": 4.008, "c": 20.714}, "sites": [["Ba", "6c", 0, 0, 0.2609], ["N", "3a", 0, 0, 0], ["H", "3b", 0, 0, 0.5]], "relaxed_in": "r²SCAN", "starting_structure": "a measured one from the Crystallography Open Database"}, "values": {"host_band_gap_eV": 1.98, "stable_charges": null, "transition_levels": [{"charges": "+3/+2", "above_valence_band_eV": null, "below_conduction_band_eV": null}, {"charges": "+2/-1", "above_valence_band_eV": null, "below_conduction_band_eV": null}], "formation_energy_with_fermi_level_at_valence_band_top_eV": {"+3": null, "+2": null, "+1": null, "0": 1.36, "-1": 2.04}, "formation_energy_with_fermi_level_in_mid_gap_eV": null, "growth_for_these_energies": {"favours_the_defect": "most", "chemical_potentials_from_elements_at_0_K_eV": {"K": 0.0, "Ba": -0.46}, "in_equilibrium_with": ["elemental K", "N₂ gas at 1000 K and 1 bar", "solid BaH₂ from the Materials Project"]}, "unpaired_electrons": {"+3": null, "+2": null, "-1": 0}}, "ground_state": {"method": "r²SCAN", "program": "our DFT code", "energy_above_hull_meV_per_atom": 13, "magnetic_order": "none"}, "notes_on_the_results": {"notes": ["Aligned by the mean electrostatic potential, HSE06's valence-band top lies 0.47 eV below r²SCAN's, and its conduction-band bottom 0.20 eV above r²SCAN's, whose gap is 1.31 eV with the supercell's settings. Unless it is said below, a deep level stays put while those edges move, so its depth changes by that edge's shift.", "The formation energies and levels are from single points in our DFT code with r²SCAN, at the same k-point, on the structures that VASP relaxed: the perfect cell's and the defect's at charges of +3, +2, +1, 0 and −1. The elements' energies are our DFT code's too, as the chemical potentials are. The structures, the spins, the orbitals that decide which states count and the relaxation that follows a capture are VASP's. So are r²SCAN's own gap and band edges above.", "At a charge of −1, it has 3 H at 2.90 Å and 3 N at 3.10 Å, where Ba had 3 N at 2.76 Å and 3 H at 3.03 Å. At a charge of +2, with one unpaired electron and 70% of the atoms' spin on two N, it has 1 N at 2.58 Å and 3 H at 2.67 to 2.94 Å, where Ba had 3 N at 2.76 Å and 3 H at 3.03 Å (of which 2 N are now 3.21 to 3.81 Å away), and lies 0.6 Å off the site, and one N atom has moved 3.5 Å off its site, and two N have formed a bond of 1.24 Å. At a charge of +3, with two unpaired electrons and 77% of the atoms' spin on two N, it has 3 N at 2.65 to 3.22 Å and 3 H at 2.67 to 2.87 Å, where Ba had 3 N at 2.76 Å and 3 H at 3.03 Å, and lies 0.7 Å off the site, and one N atom has moved 2.7 Å off its site, and two N have formed a bond of 1.25 Å.", "The following capture's numbers are only for information, and aren't settled, since its level may in truth be shallow. At a charge of 0 the defect can capture an electron from the conduction-band bottom, which frees 1.30 eV. The atoms then rearrange, by 15.7 amu^½ Å in mass-weighted distance, and give 1.45 eV to phonons, which is more than that, so it gives off no light. Of that relaxation, 0.23 eV is the correction for the cell's size, mostly for the ions' polarisation beyond it. The motion and its forces are only those within the cell. An atom moves by 1.5 Å or more, so that distance is too long if a like site lies nearer. By the forces that set off that motion, the phonons' mean energy is 20 meV, and so the Huang–Rhys factor is 73. The two states' parabolas cross 0.00 eV up, which is the classical barrier to capture without light. Any error in HSE06's gap passes into these energies. This capture is at the level (0/−1), 0.69 eV above the valence-band top and 1.30 eV below the conduction-band bottom. That isn't among the levels above, since the state at a charge of 0 didn't come out stable. In that state, with one unpaired electron and 88% of the atoms' spin on five Ba and one K, it has 2 N at 2.52 to 3.07 Å and 3 H at 2.71 to 3.06 Å, where Ba had 3 N at 2.76 Å and 3 H at 3.03 Å (of which 1 N is now 3.82 Å away), and lies 0.5 Å off the site, and one N atom has moved 3.5 Å off its site, and two N have formed a bond of 1.31 Å.", "The spin isn't settled, since with no unpaired electrons the charge of +3 lies only about 0.14 eV higher than with two.", "H₂ and N₂ are taken as no richer than at 1000 K and 1 bar, and all else is at 0 K. With the Fermi level near enough to the valence-band top its energy is below zero, so it would form until it had pushed the Fermi level back.", "With two or more holes, this defect may have a lower structure than the search found, since the atoms around it can then bond or move in more ways than were tried. So the values that this is likeliest to change aren't given, and the others are for the structures that were found.", "The remaining notes are on the crystal's structure and ground state.", "The crystal lies 13 meV per atom above another structure of this formula, one from OQMD in space group P-3m1."]}, "run_times": {"this_property": ["Our DFT code, r²SCAN single point, 2 runs (4 atoms): 6 s (108 k-points) and 7 s (400 k-points) on 4 vCPUs (AMD EPYC).", "Our DFT code, HSE06 single point with band energies (4 atoms, 196 k-points, bands at 5 k-points): 43 s on 16 vCPUs (AMD EPYC).", "Our DFT code, r²SCAN single point with band energies (4 atoms, 196 k-points, bands at 4 k-points): 6 s on 4 vCPUs (AMD EPYC).", "Our DFT code, r²SCAN DFPT Γ-point phonons, permittivity and Born charges with their ground state (4 atoms, 196 k-points, further k-points of its own for the field's response): 27 s on 4 vCPUs (AMD EPYC).", "Our DFT code, r²SCAN DFPT Γ-point phonons with their ground state (4 atoms, 784 k-points): 12 s on 16 vCPUs (AMD EPYC).", "pydefect, finite-size charge corrections, 24 runs: 2 to 3 s each on 4 vCPUs (AMD EPYC), summing to 52 s.", "Our DFT code, r²SCAN single point, 6 runs (48 atoms, 1 k-point): from 15 s (charged cell) to 45 s (spin-polarised, charged cell) on 4 vCPUs (Intel Xeon), summing to 2.8 min.", "Its runs, timed or not, include those on the perfect crystal, and any on an element, but not those behind its hull of competing phases."]}}